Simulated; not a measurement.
{"film": "amorphous In–Ga oxide (In:Ga = 1:2)", "defect": "an oxygen vacancy", "series": "Oxygen vacancies in amorphous In–Ga oxide (In:Ga = 1:2), from site to site", "method": "Plane-wave PAW DFT in our DFT code, at the one k-point (¼, ¼, ¼) and at the film's own fixed lattice. r²SCAN found the structures, with the middle of a smooth cutoff at 330 eV in the searches and then at 540 eV. HSE06, DD-PBE0 and HISS are single points at those structures, at 510 eV. DD-PBE0 has 1/ε∞ = 0.284 of exact exchange, by the film's calculated ε∞, and HISS is a double range-separated hybrid. An even number of electrons was relaxed without spin, and then tested for a lower magnetic state in r²SCAN, but in the hybrids only at saddles with a narrow gap. \"HSE06, relaxed\" is no single point, but has each structure converged again in HSE06. At each charge DFT relaxed starting structures about the site, and for a full shell that stayed there a learned potential proposed more. The lowest form at the site was taken, which needn't be the lowest in the cell. Where hops were searched, it then settled, step by step, into any lower minimum that it reaches with its electrons kept, either over less than 0.2 eV or, if that minimum is no hop away, by a way no higher than its lowest hop. Values are for the settled form unless they say otherwise. A vacancy lies at that O site of the perfect film which is left over when all O are matched to those by the least movement, so it can move while trapped electrons stay on some of the same metals. An ionised one often settles at another site, and its main level then includes that move. Annealing, which wasn't done, would let an ionised one find lower sites and the glass close up further about it, and so raise its levels. A formation energy has the Fermi level at the conduction edge, counts O from ½O₂ and H from ½H₂ at rest, and has Kumagai and Oba's correction for a charge's images. A level (q/q′) is the Fermi level at which those charges tie. Levels are counted from the same method's conduction edge in the perfect cell, with its atoms at rest, so a negative one is in the gap and a positive one in the band. That edge is at Γ, from a 2×2×2 mesh. Electrons that spread over more than a quarter of the atoms are the band's, and give no value. Atoms' shares and charges, lengths and harmonic wavenumbers are r²SCAN's. A free energy adds the ideal gas and three modes for each atom that comes or goes, and no other change in the film's vibrations or edges. To see whether the glass itself had relaxed, each full shell's form was undone, with any missing O put back in the best of up to 25 holes. A form one hop away wasn't, and may include such a gain. It's the end of one of the lowest few hops, and others may end lower. In, Ga and Zn count as bonded to O within 2.65, 2.35 and 2.5 Å, and to H within 2.45, 2.2 and 2.25. A bond to O is broken or made if it passes that by 0.15 Å on both sides. Coordinates are in Å from the O, the vacant site, the H or the middle of two H.", "film's_making": "The film is modelled by 8 cubic, periodic and stoichiometric cells of 180 atoms, with no surface and no hydrogen of their own. A learned potential cooled each from a melt, at 10 K/ps from 1,900 to 700 K, at no pressure. r²SCAN relaxed the cells to zero pressure, though a cube keeps a shear stress of about 1 GPa, and aged them: it put a vacancy (neutral, and +2) or a proton at each O, or a hydride beside each metal atom, relaxed, undid that and relaxed again, and kept any form that was over 0.04 eV lower with no O–O or metal–metal bond. A wider search can still find lower ones. A sputtered or ALD film isn't made so, and its structure may differ.", "known_errors": "At 34 sites r²SCAN's search was repeated with twice the effort and another seed. Of their 60 forms, 49 kept their energy within 0.05 eV. Seven came out lower, by up to 0.4 eV (about 30% of r²SCAN's gap), and four higher, by up to 0.75. Forms in five compositions were relaxed again in cells eight times as large, in r²SCAN at the lower cutoff and with no new search. Some bare vacancies then gave their electrons to the band, and fell by 0.4 to 1.5 eV (30% of r²SCAN's gap or more), so the small cell can hold forms that a film wouldn't. They were all three neutral ones whose filled level lay within 0.3 eV of the conduction edge, three of 13 from there to 0.7, and seven of nine at +1 within 0.6, but none of 13 deeper forms. With electrons kept at the defect, 39 levels moved by 0.05 eV (root mean square; 4% of that gap), and 81 formation energies by 0.06, but 20 others, in which more than five atoms move over 0.5 Å, by 0.18 (15%). At the same structures, 16 r²SCAN levels differed in VASP by 0.04 eV, and 40 formation energies by 0.07 (root mean squares; 3 and 5% of the gap). From each method's conduction edge, 29 levels lay on average 0.57 eV higher in r²SCAN than in the RPA with G₀W₀'s edge, and 0.40 higher in HSE06 (19 and 14% of G₀W₀'s gap). DD-PBE0's and HISS's differed from the RPA's by 2 and 5% of it (root mean squares), though their gaps are 17% wider. Where the ionised vacancy barely stays at its site, how far it settles depends on the search. ", "lab_check": "We found no measured thermodynamic level or formation energy of this defect in an amorphous film, so those and their trends with composition are unchecked. In crystalline ZnO, each method makes the vacancy deep, with no stable +1 charge, as is observed. Its filled level's depth there was 32% (1.0 eV) less than its absorption peak's energy in HSE06, which misses our bar of 0.8 eV, and 9 to 11% less in DD-PBE0 and HISS. With no bar set, 53 neutral vacancies' filled levels in amorphous InGaZnO₄ were compared with the mean optical depths of states in two sorts of transistor, which were put down to vacancies only by comparison with DFT. On average HSE06's were 17 and 31% too shallow, DD-PBE0's 36 and 13% too deep, and HISS's within 15%. HSE06's gap of amorphous InGaZnO₄ is 21% under measured ones, and DD-PBE0's and HISS's are 8 to 9% over.", "cell": {"atoms": "In24 Ga48 O108", "side_Å": 13.18, "film's_density_g/cm³": 5.82}, "site": "cell 8, site 147 (InGa2), an O that was chosen at random, apart from its cell's others", "that_O_in_the_perfect_film": {"its_metals_(and_how_many_O_each_has)": "Ga at 1.86 Å (5 O), Ga at 1.90 Å (5 O), In at 2.09 Å (5 O)", "Bader_charge_e": -1.31, "electron's_potential_energy_over_the_mean_at_O_eV": 0.41, "atoms_within_3.5_Å_xyz": "O 0.00 0.00 0.00; Ga 1.71 -0.64 0.37; Ga 0.14 1.71 -0.81; In -1.99 -0.62 0.03; O 2.12 1.15 -0.63; O -1.53 1.54 -1.80; O -2.18 0.85 1.59; O 1.17 -2.48 0.75; O -0.25 2.94 0.53; O -1.53 -2.13 -1.49; O 2.34 0.35 1.94; O 1.59 -1.42 -2.32; Ga -1.21 2.29 2.00; O -2.11 -1.94 1.65; O 0.89 2.30 -2.41"}, "cell's_gap_eV": {"r²SCAN": 1.74, "HSE06": 2.8, "DD-PBE0": 3.84, "HISS": 3.78, "HSE06, relaxed": 2.84}, "calculated_static_permittivity_in_the_correction": 12.8, "charges": [{"charge": "+2", "starting_structures": "24", "has_settled_at_another_O_site": {"its_metals_(and_how_many_O_each_has)": "Ga at 1.86 Å (5 O), Ga at 1.88 Å (5 O), In at 2.09 Å (6 O)", "Bader_charge_e": -1.27, "electron's_potential_energy_over_the_mean_at_O_eV": 0.66}, "from_the_chosen_site_Å": 3.44, "film's_change": {"furthest_move": "O by 2.43 Å", "move_over_0.5_Å": "2 O", "bonds_broken": "1 In–O and 3 Ga–O", "bonds_made": "1 In–O and 1 Ga–O"}, "atoms_within_3.5_Å_xyz": "O 0.93 -0.50 1.30; Ga 1.73 -1.02 -0.33; Ga -0.89 -0.61 1.75; O 0.52 -1.22 -1.75; In -1.51 -0.64 -1.50; O -2.22 -0.52 0.49; O -1.13 1.56 -1.43; O 2.82 0.43 -0.78; Ga 0.34 2.24 -2.34; O -1.23 0.64 3.03; O -0.82 -2.37 2.30; O 1.36 3.00 -1.05", "formation_energy_eV": {"r²SCAN": 1.77, "HSE06": 1.93, "DD-PBE0": 2.82, "HISS": 2.76, "HSE06, relaxed": 1.99}, "of_which_the_images'_correction_in_r²SCAN_eV": 0.45, "formation_energy_at_the_chosen_site,_before_it_settles_eV": {"r²SCAN": 2.6, "HSE06": 2.76, "DD-PBE0": 3.65, "HISS": 3.62, "HSE06, relaxed": 2.8}}, {"charge": "+1", "starting_structures": "6, of which 6 gave electrons to the conduction band", "no_form": "r²SCAN found none here, and the hybrids weren't tried."}, {"charge": "0", "starting_structures": "28, of which 11 gave electrons to the conduction band", "trapped_electrons": {"of_the_highest_filled_level": "In with 4 O has 23% (and gains 0.67 e), Ga with 4 O has 14% (and gains 0.36 e)", "closest_of_those_metals": "In–Ga at 2.71 Å, against 3.27 in the perfect film"}, "film's_change": {"furthest_move": "O by 1.12 Å", "move_over_0.5_Å": "1 O and 1 Ga", "bonds_broken": "1 Ga–O", "bonds_made": "1 In–O"}, "atoms_within_3.5_Å_xyz": "O 1.43 0.69 0.11; Ga -0.15 1.54 -0.71; In -1.74 -0.54 -0.01; Ga 2.07 -0.87 0.85; O -2.03 0.78 1.70; O 1.18 -2.45 0.97; O -0.34 2.92 0.57; O 1.00 2.03 -2.10; O -1.46 -2.25 -1.55; O -1.60 2.02 -1.94; O 1.57 -1.47 -2.42; O -2.13 -1.95 1.54; Ga 2.72 1.76 0.90; Ga -1.24 2.33 2.11", "trapped_electrons'_Kohn–Sham_level_eV": {"r²SCAN": -0.16, "HSE06": -0.58, "DD-PBE0": -1.42, "HISS": -0.94, "HSE06, relaxed": -0.9}, "formation_energy_eV": {"r²SCAN": 3.74, "HSE06": 3.45, "DD-PBE0": 3.5, "HISS": 3.69, "HSE06, relaxed": 3.43}}], "level_(+2/0)_from_the_conduction_edge_eV": {"r²SCAN": 0.99, "HSE06": 0.76, "DD-PBE0": 0.34, "HISS": 0.47, "HSE06, relaxed": 0.72}, "stable_charge_at_the_conduction_edge,_before_any_hop": {"r²SCAN": "+2", "HSE06": "+2", "DD-PBE0": "+2", "HISS": "+2", "HSE06, relaxed": "+2"}, "those_methods_agree_on_it": true, "levels_with_every_charge_at_the_chosen_site_eV": {"(+2/0)": {"r²SCAN": 0.57, "HSE06": 0.35, "DD-PBE0": -0.07, "HISS": 0.04, "HSE06, relaxed": 0.31}}, "notes": ["At charge 0, in r²SCAN, the highest filled level lies over the conduction edge or within 0.3 eV of it, so in a larger cell the band may take its electrons.", "At charge 0, r²SCAN's search found a way under 0.2 eV high on which it gives electrons to the conduction band."], "note_on_the_runs": "A run of rough relaxations has up to four, with the time of all and the steps of the longest.", "run_times": ["rough r²SCAN relaxations of a search, in our DFT code, 29 runs (179 to 180 atoms): 47 to 757 s each on 8 vCPUs (AMD EPYC, Intel Xeon).", "relaxations with a learned potential, and not DFT, 2 runs (179 atoms): 6 to 27 s each on one shared H100.", "rough r²SCAN relaxations of a search, in our DFT code, 7 runs (179 to 180 atoms): 99 to 364 s each on 4 vCPUs (AMD EPYC, Intel Xeon).", "r²SCAN relaxation and single point, in our DFT code, 4 runs (179 to 180 atoms): 173 to 244 s each on 8 vCPUs (AMD EPYC).", "single points in HSE06, DD-PBE0, HISS, with the search for lower states, in our DFT code, 3 runs (179 atoms): 778 to 1,157 s each on 16 vCPUs (AMD EPYC, Intel Xeon).", "HSE06 relaxation and single point, in our DFT code, 3 runs (179 atoms): 387 to 910 s each on 16 vCPUs (AMD EPYC, Intel Xeon).", "the molecule O₂ in each method, in our DFT code (2 atoms): 44 s on one H200.", "r²SCAN force constants by finite differences, in our DFT code (180 atoms): 197 s on 8 vCPUs (AMD EPYC).", "single points in HSE06, DD-PBE0, HISS, with the search for lower states, in our DFT code (180 atoms): 38 s on one H200.", "HSE06 relaxation and single point, in our DFT code (180 atoms): 19 s on one H200.", "single points in r²SCAN, HSE06, DD-PBE0, HISS, with the search for lower states, in our DFT code (180 atoms): 131 s on one H200.", "single points in HSE06, with the search for lower states, in our DFT code (180 atoms): 2,797 s on 32 vCPUs (Intel Xeon)."]}